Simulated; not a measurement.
{"material": "amorphous SiO₂/largely crystalline HfO₂ with an oxide layer of 75% Pa and 25% Eu", "family": "dipole layers between amorphous silica and largely crystalline hafnia", "design": {"dopant": "Pa", "codopant": "Eu", "share": 25}, "added_cations_1e14_per_cm2": {"Eu": 1.81, "Pa": 5.44}, "method": "Learned potentials made this structure. NEP89 quenched the two films, and PET-MAD relaxed them, and then, with every mass set to 25 u, melted the middle of the stack at 5000 K, held it at 3200 K for 4.5 ps, cooled it to 1400 K in 9 ps and then to 100 K, and relaxed it. r²SCAN in VASP at 420 eV (PAW, Γ point, dipole correction) then relaxed it for up to 12 steps, towards 0.12 eV/Å. Atoms tagged 0 stayed where the potentials put them, and those tagged 2 moved as one body. A threshold shift is the vacuum step of a blank, which is the same stack with a layer of HfO₂, less this stack's. The learned potential is poor for open 4f shells, so it melted Y in place of Eu, and only the DFT relaxation tells the two apart. There Eu is trivalent, with its 4f electrons held in the core, so their levels are left out of the gap. Our DFT code has no PAW file of Eu, Gd or Yb with 4f in the core, so VASP calculated these cells. The undoped ones are our DFT code's.", "check_against_measurements": "This method missed its check: for six elements, differences between mean shifts were 0.32 V off, where 0.25 was allowed and predicting no change gives 0.44. That supports a large change's direction, and not its size. The other quantities are unchecked. No measured shift was compared for Eu. No measured shift was compared for Pa.", "limits": "There is no silicon channel, gate metal or fixed charge, and the layer was put at the interface by hand. The potentials have no explicit long-range electrostatics. PET-MAD's energies favour large dipoles more than r²SCAN's do, so it probably exaggerates differences between layers. The slab's free faces can set its gap. The melt's height is fixed by an assumed volume for each oxide, which the added thickness mostly repeats.", "note": "This is one small glass. Its step scatters from glass to glass by 0.6 to 1.2 V, depending on the layer, so only the mean of many is a prediction. A state's shares are of its weight inside VASP's PAW spheres, and another division would give other shares.", "zero_of_the_shifts": "The blank only adds HfO₂ to HfO₂, which should shift nothing, yet its vacuum step lies 0.26 ± 0.05 V from that of the stack with no layer, for an unknown cause. So the zero of these shifts is unsure by about that much, and those from the blank were mostly more negative than the measured ones.", "threshold_shift_of_all_cells_V": {"mean": -0.34, "standard_error": 0.055, "cells": 128, "mean_from_the_stack_with_no_layer": -0.075}, "r2SCAN": {"vacuum_step_hafnia_less_silica_eV": -1.054, "slab_gap_eV": 2.738, "highest_filled_state_shares": {"O": 0.56, "Si": 0.0, "Hf": 0.0, "Pa": 0.4, "Eu": 0.04}, "lowest_empty_state_shares": {"O": 0.02, "Si": 0.0, "Hf": 0.01, "Pa": 0.97, "Eu": 0.0}, "threshold_shift_V": 0.17, "largest_force_left_eV_per_angstrom": 0.136, "dopants": {"Eu": {"effective_coordination_number": 5.16, "oxygen_bond_angstrom": 2.296, "share_of_its_oxygens_on_Si": 0.5, "share_of_its_oxygens_on_Hf": 0.25}, "Pa": {"effective_coordination_number": 5.34, "oxygen_bond_angstrom": 2.166, "share_of_its_oxygens_on_Si": 0.07, "share_of_its_oxygens_on_Hf": 0.66}}, "Si_O_Si_bridges": 46, "oxygens_on_one_Si": 4, "O_O_bonds": 0}, "structure_from_the_learned_potentials": {"cell_angstrom": [10.5, 10.5, 30.0], "elements": "O Si O O O O Si O O O Si O O Si O O Si Si Si O O Si O O O Si Si O Si O O O Si O O Si Si O O Si O Si O Si O O O O Si Si O O Si O O Si O O Si O O O O O O O Si O O O Si O O O Hf O O O O O Hf O O Hf O O Hf O O O Hf O O O Hf O O O Hf O Hf O O O O O O O O O O O Hf O O Hf Hf Hf O O Hf O O Hf Hf Hf Hf Hf Hf Hf O O O Hf Hf Hf O O O O O O Hf O Pa Pa Pa O O O Pa O O O O O Eu O Pa O O O Pa O O O O Eu O O", "tags": "01001000101100110111010010110011010010011000100000010010000101110110111111221222111211221221211221211122211212222211212222212122211111112111121211111111111111111111111111", "positions_angstrom": [[7.891, 5.193, 6.578], [9.361, 1.881, 10.846], [6.822, 0.282, 8.308], [1.609, 0.13, 8.259], [2.263, 1.22, 10.313], [0.536, 1.276, 6.137], [8.693, 3.921, 7.243], [8.406, 7.182, 8.28], [6.53, 8.93, 20.754], [0.491, 7.145, 8.172], [9.052, 4.66, 10.329], [7.917, 1.798, 10.105], [2.058, 3.404, 5.629], [9.74, 7.282, 9.218], [9.869, 6.038, 10.278], [7.019, 9.324, 10.327], [4.563, 2.6, 8.517], [3.388, 7.99, 11.586], [2.373, 5.178, 11.908], [7.612, 4.573, 11.018], [5.439, 8.671, 8.012], [8.134, 8.554, 11.185], [3.94, 5.146, 5.49], [1.858, 6.798, 5.899], [3.173, 7.766, 9.996], [4.308, 0.776, 6.188], [6.993, 4.23, 12.492], [8.285, 9.277, 12.592], [6.03, 9.64, 9.162], [7.02, 7.79, 6.106], [4.979, 7.882, 11.952], [0.636, 9.38, 16.069], [7.302, 1.797, 8.574], [9.49, 8.517, 10.244], [4.41, 7.724, 5.744], [0.564, 7.515, 6.576], [5.889, 6.607, 11.48], [9.622, 7.086, 5.948], [4.414, 2.258, 5.44], [4.435, 2.904, 11.646], [9.596, 1.345, 12.337], [1.221, 1.483, 9.061], [6.127, 2.892, 8.615], [3.434, 6.524, 6.226], [5.959, 2.946, 12.261], [3.928, 3.719, 7.563], [5.436, 10.142, 5.831], [4.317, 1.161, 7.78], [8.194, 6.815, 6.699], [3.628, 3.622, 5.974], [8.135, 2.38, 7.29], [5.205, 2.044, 15.25], [0.884, 2.815, 6.558], [3.536, 6.479, 7.836], [10.256, 1.321, 9.627], [1.424, 10.497, 6.637], [8.848, 4.271, 8.803], [2.868, 0.084, 5.9], [5.616, 8.594, 6.395], [9.87, 3.447, 11.05], [0.703, 9.109, 6.318], [5.987, 5.508, 12.678], [3.556, 4.074, 12.287], [4.703, 10.293, 9.968], [10.112, 3.799, 6.469], [4.161, 2.89, 10.047], [3.596, 6.299, 9.455], [1.507, 2.741, 8.074], [2.547, 5.288, 10.236], [7.423, 7.1, 11.277], [3.471, 0.297, 10.919], [5.107, 6.037, 10.119], [8.166, 1.24, 19.067], [1.046, 9.132, 18.823], [9.972, 0.83, 23.031], [8.224, 10.214, 22.744], [10.035, 1.085, 20.821], [6.472, 9.892, 24.556], [8.223, 7.491, 22.552], [8.22, 2.241, 22.544], [4.3, 2.478, 16.897], [4.549, 6.29, 18.933], [6.355, 3.429, 17.122], [4.721, 8.745, 24.133], [9.992, 6.36, 20.93], [0.627, 9.27, 13.455], [1.22, 8.746, 24.136], [1.22, 4.968, 22.746], [3.193, 8.81, 16.949], [4.721, 10.215, 22.741], [8.221, 3.492, 24.13], [2.853, 0.902, 16.776], [8.222, 4.966, 22.744], [1.194, 6.354, 18.965], [8.214, 7.748, 20.428], [2.972, 2.199, 24.5], [2.976, 7.451, 24.509], [8.409, 6.359, 18.916], [6.471, 6.08, 23.035], [2.96, 1.131, 20.777], [9.93, 10.384, 19.1], [4.789, 1.21, 18.747], [4.719, 4.967, 22.745], [6.468, 7.452, 24.504], [6.47, 2.2, 24.498], [5.133, 8.994, 18.705], [0.85, 1.373, 14.814], [4.717, 7.492, 22.549], [1.106, 1.242, 18.717], [4.719, 2.241, 22.544], [9.968, 2.198, 24.503], [1.221, 10.216, 22.744], [2.971, 0.83, 23.029], [1.218, 7.494, 22.554], [7.956, 1.017, 14.736], [8.203, 2.634, 20.475], [8.223, 8.744, 24.135], [10.03, 5.091, 19.324], [2.97, 9.892, 24.556], [1.218, 2.243, 22.546], [4.72, 3.492, 24.13], [9.973, 9.891, 24.56], [9.968, 7.449, 24.512], [1.185, 7.781, 20.422], [9.971, 6.082, 23.038], [1.227, 2.429, 20.414], [1.219, 3.494, 24.132], [6.473, 0.829, 23.028], [2.97, 6.082, 23.037], [6.515, 10.422, 19.288], [9.915, 8.894, 20.632], [9.968, 3.664, 20.775], [6.375, 1.192, 20.91], [2.861, 5.102, 19.307], [4.837, 7.689, 20.408], [4.609, 2.475, 20.4], [6.47, 4.64, 24.558], [6.494, 6.381, 20.796], [8.156, 9.138, 18.756], [2.914, 3.672, 20.751], [6.433, 3.666, 20.302], [9.97, 4.639, 24.56], [1.024, 2.165, 16.678], [2.969, 4.64, 24.56], [8.05, 2.075, 16.724], [6.487, 5.118, 18.571], [9.538, 10.119, 14.204], [3.771, 10.313, 14.168], [4.324, 3.742, 18.666], [6.504, 6.429, 16.979], [6.84, 8.582, 16.556], [5.98, 9.177, 14.91], [9.691, 0.806, 17.101], [1.153, 3.835, 18.832], [8.614, 8.638, 15.589], [4.139, 1.325, 12.048], [5.772, 0.656, 13.855], [2.933, 6.342, 20.927], [2.236, 9.704, 15.094], [8.138, 3.891, 13.535], [8.526, 3.786, 18.65], [2.898, 9.526, 11.762], [3.03, 10.032, 18.554], [1.084, 4.64, 12.671], [2.594, 3.402, 16.479], [9.839, 3.208, 15.99], [3.05, 8.787, 20.4], [10.221, 3.221, 13.592], [2.681, 6.754, 12.397], [6.745, 0.29, 17.17]]}, "structure_after_r2SCAN": {"cell_angstrom": [10.5, 10.5, 30.0], "elements": "O Si O O O O Si O O O Si O O Si O O Si Si Si O O Si O O O Si Si O Si O O O Si O O Si Si O O Si O Si O Si O O O O Si Si O O Si O O Si O O Si O O O O O O O Si O O O Si O O O Hf O O O O O Hf O O Hf O O Hf O O O Hf O O O Hf O O O Hf O Hf O O O O O O O O O O O Hf O O Hf Hf Hf O O Hf O O Hf Hf Hf Hf Hf Hf Hf O O O Hf Hf Hf O O O O O O Hf O Pa Pa Pa O O O Pa O O O O O Eu O Pa O O O Pa O O O O Eu O O", "tags": "01001000101100110111010010110011010010011000100000010010000101110110111111221222111211221221211221211122211212222211212222212122211111112111121211111111111111111111111111", "positions_angstrom": [[7.891, 5.193, 6.578], [9.348, 1.895, 10.838], [6.822, 0.282, 8.308], [1.609, 0.13, 8.259], [2.257, 1.241, 10.309], [0.536, 1.276, 6.137], [8.693, 3.921, 7.243], [8.406, 7.182, 8.28], [6.417, 9.288, 20.558], [0.491, 7.145, 8.172], [9.032, 4.68, 10.322], [7.902, 1.805, 10.107], [2.058, 3.404, 5.629], [9.74, 7.282, 9.218], [9.86, 6.05, 10.282], [7.03, 9.321, 10.321], [4.563, 2.6, 8.517], [3.397, 8.058, 11.574], [2.353, 5.263, 11.872], [7.593, 4.622, 11.016], [5.439, 8.671, 8.012], [8.176, 8.587, 11.177], [3.94, 5.146, 5.49], [1.858, 6.798, 5.899], [3.179, 7.837, 9.979], [4.308, 0.776, 6.188], [6.92, 4.313, 12.473], [8.428, 9.327, 12.554], [6.03, 9.64, 9.162], [7.02, 7.79, 6.106], [4.992, 7.974, 11.925], [0.587, 9.881, 15.866], [7.302, 1.797, 8.574], [9.511, 8.54, 10.21], [4.41, 7.724, 5.744], [0.564, 7.515, 6.576], [5.89, 6.695, 11.459], [9.622, 7.086, 5.948], [4.414, 2.258, 5.44], [4.376, 2.967, 11.618], [9.552, 1.377, 12.329], [1.221, 1.483, 9.061], [6.127, 2.892, 8.615], [3.434, 6.524, 6.226], [5.912, 3.019, 12.194], [3.928, 3.719, 7.563], [5.436, 10.142, 5.831], [4.317, 1.161, 7.78], [8.194, 6.815, 6.699], [3.628, 3.622, 5.974], [8.135, 2.38, 7.29], [5.138, 2.283, 15.11], [0.884, 2.815, 6.558], [3.536, 6.479, 7.836], [10.25, 1.345, 9.62], [1.424, 10.497, 6.637], [8.848, 4.271, 8.803], [2.868, 0.084, 5.9], [5.616, 8.594, 6.395], [9.842, 3.466, 11.042], [0.703, 9.109, 6.318], [5.91, 5.58, 12.639], [3.493, 4.121, 12.269], [4.722, 10.33, 9.986], [10.112, 3.799, 6.469], [4.126, 2.922, 10.026], [3.605, 6.364, 9.445], [1.507, 2.741, 8.074], [2.558, 5.352, 10.209], [7.447, 7.145, 11.328], [3.473, 0.337, 10.915], [5.131, 6.131, 10.086], [8.013, 1.588, 18.876], [0.908, 9.501, 18.688], [9.828, 1.228, 22.815], [8.08, 10.612, 22.528], [9.888, 1.48, 20.617], [6.328, 10.29, 24.34], [8.079, 7.888, 22.336], [8.076, 2.639, 22.328], [4.253, 2.801, 16.74], [4.412, 6.639, 18.786], [6.253, 3.693, 17.002], [4.577, 9.143, 23.917], [9.846, 6.73, 20.715], [0.732, 9.547, 13.39], [1.077, 9.144, 23.92], [1.076, 5.366, 22.53], [3.002, 9.176, 16.865], [4.577, 10.613, 22.525], [8.077, 3.89, 23.914], [2.821, 1.231, 16.638], [8.078, 5.364, 22.528], [1.052, 6.7, 18.777], [8.087, 8.102, 20.234], [2.829, 2.597, 24.284], [2.832, 7.849, 24.293], [8.258, 6.723, 18.711], [6.328, 6.477, 22.819], [2.841, 1.503, 20.586], [9.815, 10.736, 18.942], [4.686, 1.582, 18.574], [4.575, 5.365, 22.529], [6.324, 7.849, 24.288], [6.326, 2.598, 24.282], [4.944, 9.382, 18.601], [0.859, 1.713, 14.697], [4.574, 7.89, 22.333], [1.04, 1.581, 18.57], [4.575, 2.639, 22.328], [9.824, 2.596, 24.287], [1.077, 10.614, 22.528], [2.827, 1.228, 22.813], [1.074, 7.892, 22.338], [8.069, 1.309, 14.686], [8.084, 2.989, 20.275], [8.079, 9.142, 23.919], [9.886, 5.452, 19.115], [2.826, 10.29, 24.34], [1.074, 2.641, 22.33], [4.576, 3.89, 23.914], [9.829, 10.289, 24.344], [9.825, 7.847, 24.296], [1.039, 8.132, 20.224], [9.827, 6.48, 22.822], [1.096, 2.817, 20.223], [1.076, 3.892, 23.916], [6.329, 1.227, 22.812], [2.826, 6.48, 22.821], [6.374, 10.772, 19.104], [9.761, 9.257, 20.459], [9.837, 4.043, 20.567], [6.239, 1.544, 20.714], [2.725, 5.462, 19.108], [4.691, 8.06, 20.22], [4.493, 2.849, 20.215], [6.326, 5.038, 24.342], [6.354, 6.748, 20.582], [8.045, 9.49, 18.578], [2.781, 4.035, 20.531], [6.298, 4.007, 20.153], [9.827, 5.037, 24.344], [0.968, 2.498, 16.57], [2.825, 5.038, 24.344], [7.965, 2.373, 16.579], [6.324, 5.438, 18.426], [9.562, 10.217, 14.204], [4.059, 10.182, 14.165], [4.244, 4.126, 18.502], [6.326, 6.731, 16.82], [6.959, 8.806, 16.466], [6.458, 9.407, 14.694], [9.615, 1.141, 17.01], [1.007, 4.183, 18.635], [8.788, 8.715, 15.657], [4.09, 1.393, 12.043], [5.87, 0.862, 13.73], [2.769, 6.699, 20.724], [2.304, 10.074, 14.959], [7.997, 3.997, 13.582], [8.358, 4.149, 18.491], [2.899, 9.583, 11.77], [2.892, 10.432, 18.448], [1.026, 4.796, 12.592], [2.536, 3.722, 16.379], [9.805, 3.522, 15.964], [2.896, 9.132, 20.228], [10.16, 3.368, 13.551], [2.711, 6.815, 12.367], [6.65, 0.54, 16.994]]}, "run_times": ["melt and quench of 2 cells with the learned potential PET-MAD, 64 runs (170 atoms): 2,748 to 5,863 s each on 4 vCPUs (AMD EPYC, Intel Xeon).", "r²SCAN relaxation in VASP, 128 runs (170 atoms): 1,240 to 6,112 s each on 16 vCPUs (AMD EPYC, Intel Xeon).", "HSE06 single point in VASP, 4 runs (170 atoms): 1,778 to 3,280 s each on 16 vCPUs (AMD EPYC)."]}